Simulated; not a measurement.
{"film": "amorphous Ga–Zn oxide (Ga:Zn = 2:1)", "defect": "an oxygen vacancy", "series": "Oxygen vacancies in amorphous Ga–Zn oxide (Ga:Zn = 2:1), from site to site", "method": "Plane-wave PAW DFT in our DFT code, at the one k-point (¼, ¼, ¼) and at the film's own fixed lattice. r²SCAN found the structures, with the middle of a smooth cutoff at 330 eV in the searches and then at 540 eV. HSE06, DD-PBE0 and HISS are single points at those structures, at 510 eV. DD-PBE0 has 1/ε∞ = 0.313 of exact exchange, by the film's calculated ε∞, and HISS is a double range-separated hybrid. An even number of electrons was relaxed without spin, and then tested for a lower magnetic state in r²SCAN, but in the hybrids only at saddles with a narrow gap. \"HSE06, relaxed\" is no single point, but has each structure converged again in HSE06. At each charge DFT relaxed starting structures about the site, and for a full shell that stayed there a learned potential proposed more. The lowest form at the site was taken, which needn't be the lowest in the cell. Where hops were searched, it then settled, step by step, into any lower minimum that it reaches with its electrons kept, either over less than 0.2 eV or, if that minimum is no hop away, by a way no higher than its lowest hop. Values are for the settled form unless they say otherwise. A vacancy lies at that O site of the perfect film which is left over when all O are matched to those by the least movement, so it can move while trapped electrons stay on some of the same metals. An ionised one often settles at another site, and its main level then includes that move. Annealing, which wasn't done, would let an ionised one find lower sites and the glass close up further about it, and so raise its levels. A formation energy has the Fermi level at the conduction edge, counts O from ½O₂ and H from ½H₂ at rest, and has Kumagai and Oba's correction for a charge's images. A level (q/q′) is the Fermi level at which those charges tie. Levels are counted from the same method's conduction edge in the perfect cell, with its atoms at rest, so a negative one is in the gap and a positive one in the band. That edge is at Γ, from a 2×2×2 mesh. Electrons that spread over more than a quarter of the atoms are the band's, and give no value. Atoms' shares and charges, lengths and harmonic wavenumbers are r²SCAN's. A free energy adds the ideal gas and three modes for each atom that comes or goes, and no other change in the film's vibrations or edges. To see whether the glass itself had relaxed, each full shell's form was undone, with any missing O put back in the best of up to 25 holes. A form one hop away wasn't, and may include such a gain. It's the end of one of the lowest few hops, and others may end lower. In, Ga and Zn count as bonded to O within 2.65, 2.35 and 2.5 Å, and to H within 2.45, 2.2 and 2.25. A bond to O is broken or made if it passes that by 0.15 Å on both sides. Coordinates are in Å from the O, the vacant site, the H or the middle of two H.", "film's_making": "The film is modelled by 8 cubic, periodic and stoichiometric cells of 168 atoms, with no surface and no hydrogen of their own. A learned potential cooled each from a melt, at 10 K/ps from 1,900 to 700 K, at no pressure. r²SCAN relaxed the cells to zero pressure, though a cube keeps a shear stress of about 1 GPa, and aged them: it put a vacancy (neutral, and +2) or a proton at each O, or a hydride beside each metal atom, relaxed, undid that and relaxed again, and kept any form that was over 0.04 eV lower with no O–O or metal–metal bond. A wider search can still find lower ones. A sputtered or ALD film isn't made so, and its structure may differ.", "known_errors": "At 34 sites r²SCAN's search was repeated with twice the effort and another seed. Of their 60 forms, 49 kept their energy within 0.05 eV. Seven came out lower, by up to 0.4 eV (about 30% of r²SCAN's gap), and four higher, by up to 0.75. Forms in five compositions were relaxed again in cells eight times as large, in r²SCAN at the lower cutoff and with no new search. Some bare vacancies then gave their electrons to the band, and fell by 0.4 to 1.5 eV (30% of r²SCAN's gap or more), so the small cell can hold forms that a film wouldn't. They were all three neutral ones whose filled level lay within 0.3 eV of the conduction edge, three of 13 from there to 0.7, and seven of nine at +1 within 0.6, but none of 13 deeper forms. With electrons kept at the defect, 39 levels moved by 0.05 eV (root mean square; 4% of that gap), and 81 formation energies by 0.06, but 20 others, in which more than five atoms move over 0.5 Å, by 0.18 (15%). At the same structures, 16 r²SCAN levels differed in VASP by 0.04 eV, and 40 formation energies by 0.07 (root mean squares; 3 and 5% of the gap). From each method's conduction edge, 29 levels lay on average 0.57 eV higher in r²SCAN than in the RPA with G₀W₀'s edge, and 0.40 higher in HSE06 (19 and 14% of G₀W₀'s gap). DD-PBE0's and HISS's differed from the RPA's by 2 and 5% of it (root mean squares), though their gaps are 17% wider. Where the ionised vacancy barely stays at its site, how far it settles depends on the search. ", "lab_check": "We found no measured thermodynamic level or formation energy of this defect in an amorphous film, so those and their trends with composition are unchecked. In crystalline ZnO, each method makes the vacancy deep, with no stable +1 charge, as is observed. Its filled level's depth there was 32% (1.0 eV) less than its absorption peak's energy in HSE06, which misses our bar of 0.8 eV, and 9 to 11% less in DD-PBE0 and HISS. With no bar set, 53 neutral vacancies' filled levels in amorphous InGaZnO₄ were compared with the mean optical depths of states in two sorts of transistor, which were put down to vacancies only by comparison with DFT. On average HSE06's were 17 and 31% too shallow, DD-PBE0's 36 and 13% too deep, and HISS's within 15%. HSE06's gap of amorphous InGaZnO₄ is 21% under measured ones, and DD-PBE0's and HISS's are 8 to 9% over.", "cell": {"atoms": "Ga48 Zn24 O96", "side_Å": 12.8, "film's_density_g/cm³": 5.08}, "site": "cell 4, site 160 (Ga2Zn), an O that was chosen at random, apart from its cell's others", "that_O_in_the_perfect_film": {"its_metals_(and_how_many_O_each_has)": "Ga at 1.82 Å (4 O), Ga at 1.84 Å (4 O), Zn at 2.05 Å (4 O)", "Bader_charge_e": -1.32, "electron's_potential_energy_over_the_mean_at_O_eV": 0.19, "atoms_within_3.5_Å_xyz": "O 0.00 0.00 0.00; Ga 0.32 1.43 -1.07; Ga 0.94 -0.93 1.28; Zn -2.01 -0.38 0.18; O 2.71 -0.67 0.78; O -0.13 2.90 0.06; O 0.31 -2.65 1.16; O -1.95 -0.84 2.05; O -2.64 1.35 -0.50; O 2.11 1.65 -1.62; O -0.66 1.82 -2.51; O -2.36 -2.06 -0.68; O 0.78 -0.66 3.12"}, "cell's_gap_eV": {"r²SCAN": 1.93, "HSE06": 3.16, "DD-PBE0": 4.5, "HISS": 4.12, "HSE06, relaxed": 3.23}, "calculated_static_permittivity_in_the_correction": 10.4, "charges": [{"charge": "+2", "starting_structures": "27, of which 2 went to another place or bonding", "film's_change": {"furthest_move": "O by 1.49 Å", "move_over_0.5_Å": "7 O, 5 Ga and 3 Zn", "bonds_broken": "1 Ga–O and 3 Zn–O", "bonds_made": "5 Ga–O and 3 Zn–O"}, "atoms_within_3.5_Å_xyz": "Zn -2.16 -0.39 0.10; O -0.61 0.51 -2.06; Ga 0.37 1.98 -1.75; O -1.84 -0.71 1.97; O 0.37 -2.56 1.04; O -0.18 2.80 -0.15; O 2.83 -0.78 0.86; O 2.17 1.49 -1.58; O -2.73 1.33 -0.52; O -2.35 -2.07 -0.75; Ga 1.82 -1.91 1.90; Ga 1.09 3.06 1.27", "formation_energy_eV": {"r²SCAN": 3.93, "HSE06": 4.24, "DD-PBE0": 5.38, "HISS": 5.25, "HSE06, relaxed": 4.31}, "of_which_the_images'_correction_in_r²SCAN_eV": 0.48, "a_lower_form_one_hop_away": {"hop": "the vacancy moves", "barrier_in_r²SCAN_eV": 1.67, "formation_energy_eV": {"r²SCAN": 3.71, "HSE06": 4.13, "DD-PBE0": 5.33, "HISS": 5.22, "HSE06, relaxed": 4.22}}}, {"charge": "+1", "starting_structures": "3, of which 1 gave electrons to the conduction band", "trapped_electrons": {"of_the_highest_filled_level": "Ga with 3 O has 20% (and gains 0.41 e), Ga with 3 O has 19% (and gains 0.37 e)", "closest_of_those_metals": "Ga–Ga at 2.88 Å, against 3.39 in the perfect film"}, "film's_change": {"furthest_move": "O by 1.09 Å", "move_over_0.5_Å": "6 O, 3 Zn and 1 Ga", "bonds_broken": "3 Zn–O", "bonds_made": "1 Zn–O"}, "trapped_electrons'_Kohn–Sham_level_eV": {"r²SCAN": -2.06, "HSE06": -2.9, "DD-PBE0": -4.15, "HISS": -3.68, "HSE06, relaxed": -2.78}, "formation_energy_eV": {"r²SCAN": 5.28, "HSE06": 5.42, "DD-PBE0": 6.08, "HISS": 6.13, "HSE06, relaxed": 5.44}, "of_which_the_images'_correction_in_r²SCAN_eV": 0.18}, {"charge": "0", "starting_structures": "24, of which 4 gave electrons to the conduction band", "trapped_electrons": {"of_the_highest_filled_level": "Ga with 3 O has 17% (and gains 0.59 e), Ga with 3 O has 17% (and gains 0.64 e)", "closest_of_those_metals": "Ga–Ga at 2.44 Å, against 3.39 in the perfect film"}, "film's_change": {"furthest_move": "O by 1.10 Å", "move_over_0.5_Å": "6 O, 3 Zn and 2 Ga", "bonds_broken": "1 Ga–O and 3 Zn–O", "bonds_made": "1 Ga–O and 3 Zn–O"}, "atoms_within_3.5_Å_xyz": "Ga 0.32 0.91 -0.77; Ga 0.87 -0.62 1.05; O -0.80 1.03 -2.17; O 0.28 -2.38 1.00; O -0.13 2.61 0.16; Zn -2.63 -0.46 0.30; O 2.09 1.12 -1.61; O 2.75 -0.69 0.77; O -1.97 -0.78 2.05; O 0.64 -0.35 2.91; O -2.81 1.30 -0.38; O -2.50 -2.10 -0.64; Ga -1.99 2.83 0.26", "trapped_electrons'_Kohn–Sham_level_eV": {"r²SCAN": -1.79, "HSE06": -2.65, "DD-PBE0": -3.87, "HISS": -3.36, "HSE06, relaxed": -2.64}, "formation_energy_eV": {"r²SCAN": 3.74, "HSE06": 3.5, "DD-PBE0": 3.59, "HISS": 3.77, "HSE06, relaxed": 3.51}, "a_lower_form_one_hop_away": {"hop": "the vacancy moves", "barrier_in_r²SCAN_eV": 1.82, "formation_energy_eV": {"r²SCAN": 3.01, "HSE06": 2.83, "DD-PBE0": 2.93, "HISS": 3.14, "HSE06, relaxed": 2.83}}}], "level_(+2/0)_from_the_conduction_edge_eV": {"r²SCAN": -0.1, "HSE06": -0.37, "DD-PBE0": -0.9, "HISS": -0.74, "HSE06, relaxed": -0.4}, "that_level_with_the_lower_forms_one_hop_away_eV": {"r²SCAN": -0.35, "HSE06": -0.65, "DD-PBE0": -1.2, "HISS": -1.04, "HSE06, relaxed": -0.69}, "stable_charge_at_the_conduction_edge,_before_any_hop": {"r²SCAN": "0", "HSE06": "0", "DD-PBE0": "0", "HISS": "0", "HSE06, relaxed": "0"}, "those_methods_agree_on_it": true, "levels_with_every_charge_at_the_chosen_site_eV": {"(+2/+1)": {"r²SCAN": 1.35, "HSE06": 1.18, "DD-PBE0": 0.7, "HISS": 0.88, "HSE06, relaxed": 1.14}, "(+1/0)": {"r²SCAN": -1.54, "HSE06": -1.92, "DD-PBE0": -2.49, "HISS": -2.36, "HSE06, relaxed": -1.94}}, "correlation_energy_U_there,_the_second_electron's_level_less_the_first's_eV": {"r²SCAN": -2.89, "HSE06": -3.1, "DD-PBE0": -3.19, "HISS": -3.24, "HSE06, relaxed": -3.07}, "notes": ["At charge +1, the program warns of unconfirmed_state in DD-PBE0, HISS and relaxed HSE06.", "At charge 0, the film doesn't go back once the defect is undone, but in r²SCAN stays 0.24 eV over where it began."], "note_on_the_runs": "A run of rough relaxations has up to four, with the time of all and the steps of the longest.", "run_times": ["rough r²SCAN relaxations of a search, in our DFT code, 45 runs (167 to 168 atoms): 105 to 1,437 s each on 4 vCPUs (AMD EPYC, Intel Xeon).", "relaxations with a learned potential, and not DFT, 2 runs (167 atoms): 3 to 6 s each on one shared H100.", "r²SCAN relaxation and single point, in our DFT code, 5 runs (167 to 168 atoms): 258 to 955 s each on 8 vCPUs (Intel Xeon).", "single points in HSE06, DD-PBE0, HISS, with the search for lower states, in our DFT code, 3 runs (167 atoms): 61 to 186 s each on one H100.", "HSE06 relaxation and single point, in our DFT code, 3 runs (167 atoms): 21 to 71 s each on one H100.", "the molecule O₂ in each method, in our DFT code (2 atoms): 43 s on one H200.", "r²SCAN force constants by finite differences, in our DFT code (168 atoms): 164 s on 8 vCPUs (AMD EPYC).", "rough r²SCAN relaxations of a search, in our DFT code (168 atoms): 7 s on one H200.", "r²SCAN relaxation and single point, in our DFT code (168 atoms): 10 s on one H200.", "single points in HSE06, DD-PBE0, HISS, with the search for lower states, in our DFT code (168 atoms): 38 s on one H200.", "HSE06 relaxation and single point, in our DFT code (168 atoms): 18 s on one H200.", "single points in r²SCAN, HSE06, DD-PBE0, HISS, with the search for lower states, in our DFT code (168 atoms): 110 s on one H200.", "single points in HSE06, with the search for lower states, in our DFT code (168 atoms): 33 s on one H200."]}